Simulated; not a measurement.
{"formula": "Na2Cu5Si4O14", "space_group": "P-1", "property": "electronic permittivity and Born charges", "method": {"name": "HSE06 perturbation theory, with the ions held, on the structure from r²SCAN, in its magnetic order", "program": "dft", "known_error": "In our tests of HSE06 on 15 magnetic insulators, beside four in which it gave no value or didn't finish, the electronic permittivity was typically 6% from the measured one, and no crystal's mean error was much over 10%, except in two compounds of Eu, whose values were 20 and 51% too high."}, "notes": ["The indices and the reflectance, at normal incidence, hold well below the gap and above the vibrations, and the polarisability is by Clausius and Mossotti's relation. A single permittivity is a mean over directions, and the single index and the reflectance follow from the mean electronic permittivity. The principal indices are listed lowest first, and the birefringence is their spread.", "Tensors have x along a and y in the plane of a and b, and a Born tensor is that of the atom at its site's listed position, with a row for each direction of the field. An element's sites are numbered in the structure's order.", "The structure's stability wasn't tested in HSE06.", "The remaining notes are on the crystal's structure and ground state.", "r²SCAN can choose the wrong magnetic order, or give one to a crystal that really has none."], "caution": "The crystal's structure or ground state is in some doubt; see the notes after the results.", "structure": {"cell": {"a": 5.785, "b": 7.798, "c": 8.003, "alpha": 63.71, "beta": 87.16, "gamma": 69.03}, "sites": [["Na", "2i", 0.2712, 0.8661, 0.4414], ["Cu", "1a", 0, 0, 0], ["Cu", "2i", 0.0832, 0.6071, 0.8197], ["Cu", "2i", 0.3114, 0.5673, 0.2728], ["Si", "2i", 0.1911, 0.2119, 0.5903], ["Si", "2i", 0.485, 0.7596, 0.8627], ["O", "2i", 0.0122, 0.7969, 0.2567], ["O", "2i", 0.0762, 0.1938, 0.4218], ["O", "2i", 0.2207, 0.362, 0.0543], ["O", "2i", 0.3012, 0.3907, 0.5274], ["O", "2i", 0.3051, 0.7788, 0.0218], ["O", "2i", 0.4068, 0.6387, 0.7647], ["O", "2i", 0.437, 0.9942, 0.7038]], "relaxed_in": "r²SCAN", "starting_structure": "a calculated one from the Materials Project"}, "values": {"electronic_permittivity": 2.99, "refractive_index": 1.73, "principal_refractive_indices": [1.625, 1.769, 1.789], "birefringence": 0.164, "reflectance_below_the_gap": 0.071, "electronic_polarisability_Å3_per_formula_unit": 28.5, "electronic_permittivity_tensor": [[2.95, -0.21, -0.12], [-0.21, 2.89, -0.14], [-0.12, -0.14, 3.13]], "born_charges_e": [{"site": "Na", "mean": 1.1, "tensor": [[1.12, 0.03, -0.01], [0.05, 1.12, -0.02], [0.02, -0.03, 1.05]]}, {"site": "Cu1", "mean": 1.84, "tensor": [[1.34, -0.59, -0.3], [-0.68, 2.05, -0.53], [-0.34, -0.44, 2.14]]}, {"site": "Cu2", "mean": 1.92, "tensor": [[2.39, -0.26, -0.01], [-0.19, 1.11, -0.14], [0.02, -0.25, 2.28]]}, {"site": "Cu3", "mean": 1.88, "tensor": [[1.51, -0.49, -0.35], [-0.46, 1.96, -0.18], [-0.32, -0.11, 2.17]]}, {"site": "Si1", "mean": 3.3, "tensor": [[3.17, 0.15, -0.33], [-0.27, 3.14, -0.21], [-0.34, -0.15, 3.59]]}, {"site": "Si2", "mean": 3.34, "tensor": [[3.32, -0.37, 0.1], [-0.21, 3.53, -0.1], [-0.15, -0.2, 3.16]]}, {"site": "O1", "mean": -1.76, "tensor": [[-1.57, 0.41, 0.56], [0.51, -1.6, 0], [0.69, -0.04, -2.11]]}, {"site": "O2", "mean": -1.73, "tensor": [[-1.49, -0.17, -0.32], [-0.11, -1.33, -0.03], [-0.47, -0.23, -2.38]]}, {"site": "O3", "mean": -1.8, "tensor": [[-2.37, 0.53, -0.25], [0.52, -1.35, 0.22], [-0.14, 0.25, -1.69]]}, {"site": "O4", "mean": -1.74, "tensor": [[-1.73, -0.41, 0.32], [-0.36, -1.59, 0.25], [0.43, 0.38, -1.89]]}, {"site": "O5", "mean": -1.75, "tensor": [[-1.54, 0.57, 0.49], [0.55, -1.78, -0.13], [0.5, -0.11, -1.94]]}, {"site": "O6", "mean": -1.76, "tensor": [[-2.06, 0.04, 0], [-0.04, -1.93, -0.32], [0, -0.25, -1.28]]}, {"site": "O7", "mean": -1.92, "tensor": [[-1.43, 0.28, -0.06], [0.34, -2.29, 0.93], [-0.08, 0.98, -2.03]]}]}, "ground_state": {"method": "r²SCAN", "program": "dft", "energy_above_hull_meV_per_atom": 29, "magnetic_order": "antiferromagnetic"}, "notes_on_the_results": {"notes": ["The remaining notes are on the crystal's structure and ground state.", "Without a U, the gap in r²SCAN of a compound with moments on an open d shell can be several times too narrow."]}, "run_times": {"this_property": ["HSE06 single point (50 atoms, 12 k-points, spin-polarised): 32 min on 16 vCPUs (AMD EPYC).", "HSE06 DFPT permittivity and Born charges with their ground state (50 atoms, 12 k-points, spin-polarised): 15 h on 16 vCPUs (AMD EPYC).", "Together these used 250 vCPU-hours."]}}